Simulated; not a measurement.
{"formula": "NaCe4N5", "space_group": "C2/m", "property": "relaxed structure and formation energy", "method": {"name": "r²SCAN", "program": "dft", "known_error": "On compounds other than oxides and halides in our tests, it missed measured formation enthalpies by 0.06 eV per atom and volumes by 1.6% on average. Its competing phases and elements may have used any of our builds. Put on one zero, their energies agreed within 0.13 meV per atom in nine of ten, but about one magnetic run in fifty ended in another state."}, "notes": ["A learned potential took the relaxation's first steps, and DFT finished it. No distortion of lower symmetry was looked for, except any that an order of spins or orbitals brings, so the crystal may be unstable against one.", "The hull is built from a list of measured and predicted phases of these elements, in the same method. Most of those were relaxed by a learned potential and then loosely by DFT, which in a few left the potential's cell as it was.", "The states at the Fermi level are averaged over about 0.1 eV.", "A label such as Ce1 counts that element's sites, in the structure's order.", "The formation energy is relative to bcc Na, fcc Ce and N₂ molecules.", "Our list of phases has no other structure of this formula, so none was compared.", "r²SCAN leaves the 4f electron of trivalent Ce at the Fermi level, which can make an insulator a metal. A partly filled 4f shell has several states in r²SCAN, and a calculation can end in one that is up to 0.1 eV per atom above the lowest.", "r²SCAN can give a metal moments that are too large, or that the real one lacks, and can choose the wrong order.", "The moment on Ce is the spin alone, without the orbital moment, which opposes the spin and is usually larger."], "caution": "Some of these results are doubtful; see the notes after them.", "structure": {"cell": {"a": 11.921, "b": 3.612, "c": 8.802, "beta": 121.57}, "sites": [["Na", "2a", 0, 0, 0], ["Ce", "4i", 0.2118, 0, 0.805], ["Ce", "4i", 0.4061, 0, 0.6116], ["N", "2c", 0, 0, 0.5], ["N", "4i", 0.2075, 0, 0.3188], ["N", "4i", 0.3765, 0, 0.1174]], "relaxed_in": "r²SCAN", "before_relaxation": {"source": "a calculated one from the Alexandria database", "space_group": "C2/m", "cell": {"a": 11.901, "b": 3.606, "c": 8.8, "beta": 121.59}, "sites": [["Na", "2a", 0, 0, 0], ["Ce", "4i", 0.2115, 0, 0.8035], ["Ce", "4i", 0.4061, 0, 0.6101], ["N", "2c", 0, 0, 0.5], ["N", "4i", 0.2079, 0, 0.3209], ["N", "4i", 0.3774, 0, 0.1183]]}}, "values": {"formation_energy_eV_per_atom": -1.472, "energy_above_hull_meV_per_atom": 0, "cohesive_energy_eV_per_atom": 5.56, "band_gap_eV": 0.0, "states_at_fermi_level_per_eV_per_atom": 0.93, "unenhanced_sommerfeld_coefficient_mJ_per_K2_per_mol_of_atoms": 2.18, "density_g_per_cm3": 6.72, "volume_Å3_per_atom": 16.15, "magnetic_order": "ferromagnetic", "kind_of_order_is_decided_in_this_method": false, "net_moment_μB_per_formula_unit": 1.86, "dimensions_of_bonding": 3, "is_polar": false, "nearest_neighbours_Å": {"Ce–N": 2.36, "Na–N": 2.59}, "neighbours": {"Na": "6 N (2 at 2.59 and 4 at 2.84 Å) [NaN₆ octahedron, angles 79 to 101°]", "Ce1": "6 N at 2.36 to 2.55 Å, 2 Na at 3.44 Å and 9 Ce at 3.52 to 3.64 Å [CeN₆ octahedron, angles 84 to 103°]", "Ce2": "6 N at 2.42 to 2.58 Å, 2 Na at 3.49 Å and 10 Ce at 3.52 to 3.67 Å [CeN₆ octahedron, angles 85 to 101°]", "N1": "6 Ce (2 at 2.55 and 4 at 2.58 Å)", "N2": "5 Ce (1 at 2.42, 2 at 2.52 and 2 at 2.54 Å) and 1 Na at 2.59 Å", "N3": "4 Ce (2 at 2.36, 1 at 2.40 and 1 at 2.44 Å) and 2 Na at 2.84 Å"}, "shortest_distances_of_other_pairs_Å": {"Na–Na": 3.61}, "lowest_mixture_of_other_formulas": [{"formula": "NaCe2N3", "space_group": "Immm", "share_of_atoms": 0.6, "formation_energy_eV_per_atom": -1.317, "structure_is_from": "our own calculations"}, {"formula": "CeN", "space_group": "Fm-3m", "share_of_atoms": 0.4, "formation_energy_eV_per_atom": -1.7, "structure_is_from": "the Materials Project"}], "energy_above_that_mixture_meV_per_atom": -2}, "notes_on_the_results": {"notes": ["Through its 6 N, Na shares edges with 2 Na and 10 Ce, and corners with 6 Ce. Through its 6 N, Ce1 shares edges with 3 Na and 9 Ce, and corners with 2 Na and 4 Ce (Ce–N–Ce 159 to 180°). Through its 6 N, Ce2 shares edges with 2 Na and 10 Ce, and corners with 1 Na and 5 Ce (Ce–N–Ce 159 to 180°).", "The relaxed crystal is itself among the listed phases, one from Alexandria.", "The magnetic order is undecided, since the lowest states are too close to rank with confidence."]}, "run_times": {"relaxation_and_ground_state": ["The learned potential PET-MAD, first guess at the structure, which DFT may not use (10 atoms): 10 s on 4 vCPUs (AMD EPYC).", "r²SCAN single point, 2 runs (10 atoms): 10 s (200 k-points, light settings) and 13 s (81 k-points, spin-polarised) on 4 vCPUs (AMD EPYC).", "r²SCAN single point, 30 runs (spin-polarised): from 7 s (10 atoms, 200 k-points, light settings) to 60 s (40 atoms, 60 k-points, light settings) on 16 vCPUs, summing to 10 min.", "r²SCAN relaxation (10 atoms, 240 k-points, spin-polarised, 6 steps): 13 s on 16 vCPUs (AMD EPYC).", "r²SCAN single point with band energies, 3 runs (10 atoms, 648 k-points, spin-polarised): from 23 s (bands at 26 k-points) to 32 s (bands at 386 k-points) on 16 vCPUs, summing to 79 s.", "Together these used 3.2 vCPU-hours."]}}